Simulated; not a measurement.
{"formula": "Y3Ga2Si2", "space_group": "C2/m", "property": "optical response and colour of a metal", "method": {"name": "r²SCAN", "program": "dft", "known_error": "In our tests on 21 metals, its reflectance near 633 nm missed the measured one by 4 percentage points in the median, but by 19 to 28 in copper, TiN and AuAl₂, and in an earlier test by 38 in VN."}, "notes": ["The spectrum is that of independent particles, without local fields or spin–orbit coupling. The free electrons' damping isn't calculated, but taken as 0.1 eV. The transitions between bands are smeared by 0.1 eV, and their lifetimes, which would smooth peaks and dips, are left out.", "A reflectance is a flat surface's at normal incidence, and the colour is that of its mirror reflection in daylight. They and ε are means over polarisations. The film is free-standing and has that mean ε, and the sunlight is AM1.5G. The sphere is far smaller than the wavelength, and a value for a range is a mean over photon energy. The dip is the lowest clear local minimum from 390 to 750 nm, and its place is only rough.", "The lowest plasmon is taken as the first energy at which ε₁ rises through zero with an ε₂ under 2, or under 5 if that zero is sharp. The strongest peak of energy loss can lie far higher. Over 8 eV ε₁ often grazes zero, so the plasmon can be many eV wide, and another zero could have counted. Its energy hasn't been tested against measurement."], "values": {"unscreened_plasma_energy_of_free_electrons_eV": 3.29, "least_unscreened_plasma_energy_over_polarisations_eV": 2.41, "polarisation_of_plasmon_and_onset": "in the direction in which the crystal conducts best", "lowest_plasmon_eV": 14.57, "interband_onset_eV": null, "reflectance_percent": {"450 nm": 47, "550 nm": 44, "633 nm": 44, "650 nm": 44}, "permittivity_at_633_nm": {"ε1": 7.9, "ε2": 16}, "dip_in_reflectance": {"wavelength_nm": 750, "reflectance_percent": 41}, "interband_ε2": {"0.5 eV": 43, "0.75 eV": 25, "1 eV": 19, "1.25 eV": 15, "1.5 eV": 12, "2 eV": 16, "3 eV": 14, "5 eV": 9.5}, "colour_CIELAB": {"L*": 72, "a*": 2, "b*": -2, "C*": 3}, "sunlight_absorbed_by_an_opaque_piece_percent": 52, "daylight_through_a_10_nm_film_percent": 29, "width_of_hyperbolic_range_eV": 0.0, "absorption_of_a_small_sphere_in_water_um2_per_um3": {"400 to 700 nm": 13, "700 to 1350 nm": 7.4}, "mean_interband_ε2_from_800_to_2500_nm": 21}, "structure": {"cell": {"a": 10.608, "b": 4.24, "c": 7.31, "beta": 113.11}, "sites": [["Y", "2a", 0, 0, 0], ["Y", "4i", 0.178, 0, 0.6278], ["Ga", "4i", 0.3097, 0, 0.0723], ["Si", "4i", 0.4685, 0, 0.6516]], "relaxed_in": "r²SCAN", "starting_structure": "a calculated one from the Alexandria database"}, "ground_state": {"method": "r²SCAN", "program": "dft", "energy_above_hull_meV_per_atom": 65, "magnetic_order": "none"}, "notes_on_the_results": {"notes": ["The free electrons' plasma energy is 3.29 eV (3.9 perpendicular to the ab plane, 3.4 along a and 2.4 along b). The plasmon is given for light polarised in the direction in which the crystal conducts best. That polarisation's ε₁ first rises through zero at 1.45 eV, but with an ε₂ of 15 that is too damped to count as a plasmon. The lowest zero that is sharp, or has little loss, is the plasmon at 14.57 eV.", "Up to 8 eV, the mean ε₂ of the transitions between bands has a local peak of 16 at 2.7 eV. For light polarised in the direction in which the crystal conducts best, the ε₂ of the transitions between bands is already over 1 at 0.3 eV, the lowest energy that is looked at, so no onset is given. A clear window, in which it stays under 1 just above the plasmon, is looked for only where the plasmon lies under 5 eV.", "At 633 nm, depending on the polarisation, the reflectance runs from 43 to 45%, a contrast of 3 points by the unrounded values.", "The absorption of a small sphere of it in water has no strong, clear peak between 0.5 and 5 eV, but rises to 54 μm² per μm³ by 5 eV. The sphere's plasmon needs ε₁ near −3.5 and a small ε₂.", "From 2.77 eV to 4.42 eV, ε₁ is negative for one polarisation and positive for another, and that is the widest of several such stretches. But to count as hyperbolic it has to be larger in size than ε₂ in both, and no such range is 0.05 eV wide. Within that stretch it comes nearest at 2.92 eV, where ε is −2.4 + 15i at 10° from c and 6.9 + 16i along b."]}, "run_times": {"this_property": ["r²SCAN single point with independent-particle optics (7 atoms, 400 k-points, 200-point k-mesh for the optics, 94 bands, k·p interpolation between the k-points): 94 s on 4 vCPUs (AMD EPYC)."]}}